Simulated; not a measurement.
{"formula": "PtIn2", "space_group": "Fm-3m", "property": "vacancy", "of": {"defect": "In vacancy", "charge": 0}, "method": {"name": "r²SCAN supercell, relaxed in a fixed cell", "program": "dft", "known_error": "In 25 pure metals the vacancy's energy was 0.3 eV from the measured one on average and up to 1.1 eV off; no alloy or metallic compound was checked, and of magnetic compounds only two oxides, whose O vacancies were 0.3 and 0.9 eV too high."}, "notes": ["It is in a supercell of 48 atoms that repeats every 11.1 Å.", "In the compound the chemical potential of In is at most its element's, and wherever it is lower, the vacancy costs less by as much.", "The values leave out spin–orbit coupling."], "values": {"formation_energy_with_its_atom_put_in_its_element_eV": 1.96, "the_same_with_no_atom_moved_eV": 2.15, "element_as": "tetragonal In (space group I4/mmm)", "change_of_net_moment_muB": 0.0}, "structure": {"cell": {"a": 6.404}, "sites": [["Pt", "4a", 0, 0, 0], ["In", "8c", 0.25, 0.25, 0.25]], "relaxed_in": "r²SCAN", "starting_structure": "a measured one from the Crystallography Open Database"}, "ground_state": {"method": "r²SCAN", "program": "dft", "energy_above_hull_meV_per_atom": 0, "magnetic_order": "none"}, "notes_on_the_results": {"notes": ["Relaxing moves the nearest atoms: 4 Pt by 0.12 Å outwards on average; 6 In by 0.14 Å inwards on average.", "A learned potential (PET-OMat) gave DFT its first guess, and found no other low minimum by pushing the atoms around this vacancy."]}, "run_times": {"this_property": ["The learned potential PET-OMat, relaxations of a supercell with a vacancy (47 atoms, 1 defect position): 19 s on 16 vCPUs (AMD EPYC).", "r²SCAN relaxation in a fixed cell, 2 runs (3×3×3 k-mesh): 73 s (48 atoms, 3 steps) and 81 s (47 atoms, 4 steps) on 16 vCPUs (AMD EPYC).", "r²SCAN single point, 3 runs (47 atoms): from 58 s (6×6×6 k-mesh) to 95 s (3×3×3 k-mesh, spin-polarised) on 16 vCPUs (AMD EPYC), summing to 3.7 min.", "r²SCAN single point, 3 runs: from 2 s (3 atoms, 432 k-points) to 4.4 min (47 atoms, 3×3×3 k-mesh) on 4 vCPUs (Intel Xeon), summing to 4.6 min.", "Together these used 2.1 vCPU-hours.", "Its runs, timed or not, include those on the perfect crystal, but not any shared ones behind its element's energy."]}}